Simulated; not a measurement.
{"formula": "Ba2V2O7", "space_group": "P-1", "property": "electronic permittivity and Born charges", "method": {"name": "HSE06 perturbation theory, with the ions held, on the structure from r²SCAN", "program": "dft", "known_error": "In our tests of HSE06 on 19 crystals without moments, the electronic permittivity was typically 2% from the measured one, and at worst 35% too low."}, "notes": ["The indices and the reflectance, at normal incidence, hold well below the gap and above the vibrations, and the polarisability is by Clausius and Mossotti's relation. A single permittivity is a mean over directions, and the single index and the reflectance follow from the mean electronic permittivity. The principal indices are listed lowest first, and the birefringence is their spread.", "Tensors have x along a and y in the plane of a and b, and a Born tensor is that of the atom at its site's listed position, with a row for each direction of the field. An element's sites are numbered in the structure's order.", "The structure's stability wasn't tested in HSE06.", "The remaining notes are on the crystal's structure and ground state.", "A crystal with this formula and space group has been made, but this one began from another, predicted structure, and needn't have the same arrangement of atoms.", "In our tests on thirteen oxides of pentavalent V, the gap in r²SCAN was from 13% narrower than the measured one to 30% wider, and more often wider."], "caution": "The crystal's structure or ground state is in some doubt; see the notes after the results.", "values": {"electronic_permittivity": 3.51, "refractive_index": 1.87, "principal_refractive_indices": [1.818, 1.865, 1.932], "birefringence": 0.114, "reflectance_below_the_gap": 0.092, "electronic_polarisability_Å3_per_formula_unit": 19.3, "electronic_permittivity_tensor": [[3.6, -0.08, -0.16], [-0.08, 3.52, 0.06], [-0.16, 0.06, 3.39]], "born_charges_e": [{"site": "Ba1", "mean": 2.93, "tensor": [[2.81, 0.03, 0.07], [-0.16, 3.23, -0.04], [0.32, -0.07, 2.75]]}, {"site": "Ba2", "mean": 2.94, "tensor": [[3.07, 0.16, 0.11], [0.27, 2.79, 0.02], [-0.02, -0.22, 2.97]]}, {"site": "V1", "mean": 4.32, "tensor": [[5.13, -0.44, -1.02], [-0.68, 4.11, 0.19], [-1.36, 0.56, 3.7]]}, {"site": "V2", "mean": 3.75, "tensor": [[3.77, -0.53, -0.25], [-0.17, 3.92, 0.19], [-0.03, 0.08, 3.57]]}, {"site": "O1", "mean": -2.14, "tensor": [[-2.55, 0.89, 0.83], [0.91, -1.37, 0.07], [0.8, 0.05, -2.5]]}, {"site": "O2", "mean": -1.89, "tensor": [[-1.45, -0.64, 0.93], [-0.6, -1.74, 0.72], [0.72, 0.71, -2.49]]}, {"site": "O3", "mean": -1.9, "tensor": [[-2.58, 0.96, -0.94], [0.93, -1.4, 0.5], [-0.98, 0.52, -1.71]]}, {"site": "O4", "mean": -1.74, "tensor": [[-1.14, -0.31, -0.57], [-0.51, -2.15, -1.04], [-0.67, -1.03, -1.93]]}, {"site": "O5", "mean": -2.03, "tensor": [[-2.43, -0.9, 0.59], [-0.61, -2.62, 0.84], [0.75, 0.81, -1.04]]}, {"site": "O6", "mean": -2.0, "tensor": [[-1.77, -0.84, -0.46], [-1.01, -2.56, -0.68], [-0.43, -0.58, -1.68]]}, {"site": "O7", "mean": -2.24, "tensor": [[-2.87, 1.64, 0.71], [1.62, -2.21, -0.77], [0.9, -0.81, -1.65]]}]}, "structure": {"cell": {"a": 7.105, "b": 7.378, "c": 7.632, "alpha": 89.06, "beta": 63.13, "gamma": 84.05}, "sites": [["Ba", "2i", 0.1986, 0.4334, 0.2257], ["Ba", "2i", 0.2591, 0.8558, 0.8059], ["V", "2i", 0.2126, 0.947, 0.3433], ["V", "2i", 0.3324, 0.339, 0.7347], ["O", "2i", 0.0357, 0.8978, 0.6071], ["O", "2i", 0.1516, 0.2315, 0.9286], ["O", "2i", 0.2174, 0.4335, 0.5983], ["O", "2i", 0.2221, 0.7986, 0.1799], ["O", "2i", 0.3699, 0.1104, 0.2334], ["O", "2i", 0.3984, 0.5082, 0.8406], ["O", "2i", 0.4453, 0.8187, 0.4017]], "relaxed_in": "r²SCAN", "starting_structure": "a guess, made by putting other elements into another crystal's structure, and relaxing or resizing it with learned potentials"}, "ground_state": {"method": "r²SCAN", "program": "dft", "energy_above_hull_meV_per_atom": 48, "magnetic_order": "none"}, "notes_on_the_results": {"notes": ["The remaining notes are on the crystal's structure and ground state.", "The crystal lies 48 meV per atom above another structure of this formula, one from the Materials Project in space group P-1 too but with its atoms arranged differently."]}, "run_times": {"this_property": ["HSE06 single point (22 atoms, 8 k-points): 14 s on 16 vCPUs (AMD EPYC).", "HSE06 DFPT permittivity and Born charges with their ground state (22 atoms, 8 k-points, further k-points of its own for the field's response): 98 s on 16 vCPUs (AMD EPYC).", "Together these used 30 vCPU-minutes."]}}